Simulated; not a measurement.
{"formula": "Ba2Pd6GaAs", "space_group": "R-3m", "property": "Bader charges", "method": {"name": "r²SCAN, with Bader's analysis of the density", "program": "our DFT code", "known_error": "In our tests on over 100 crystals, our DFT code's and VASP's mean charges of an element differed by 0.01 e in the median, and by about 0.3 e at most, in perchlorates, where our DFT code's match a calculation with all the electrons."}, "notes": ["A Bader charge is not an oxidation state: in a salt it's usually smaller, and in an alloy it also counts how the atoms share the space.", "Our own script averages the atoms' charges, and gives any maximum of the density on a bond between two like atoms of a non-metal or metalloid to those atoms.", "Electrons between the atoms, as in an electride, count as an atom's unless the density has a maximum there."], "caution": "The crystal's structure or ground state is in some doubt; see the notes after the results.", "values": {"mean_charges_e": {"Ba": 1.34, "Pd": -0.48, "Ga": 0.43, "As": -0.24}, "mean_basin_volumes_Å3": {"Ba": 26.9, "Pd": 22.0, "Ga": 15.2, "As": 18.3}}, "structure": {"cell": {"a": 6.667, "c": 17.082}, "sites": [["Ba", "6c", 0, 0, 0.2833], ["Pd", "18h", 0.1364, 0.8636, 0.114], ["Ga", "3a", 0, 0, 0], ["As", "3b", 0, 0, 0.5]], "relaxed_in": "r²SCAN", "starting_structure": "a calculated one from the Alexandria database"}, "ground_state": {"method": "r²SCAN", "program": "our DFT code", "energy_above_hull_meV_per_atom": 31, "magnetic_order": "none"}, "notes_on_the_results": {"notes": ["The remaining notes are on the crystal's structure and ground state.", "The ground state's bands, in r²SCAN, touch or overlap only slightly, and that functional can close a real gap."]}, "run_times": {"this_property": ["Our DFT code, r²SCAN single point with Bader charges (10 atoms, 432 k-points): 25 s on 4 vCPUs (AMD EPYC)."]}}